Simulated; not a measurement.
{"formula": "K3AsBr6", "space_group": "P2_1/c", "property": "orbital make-up of the electronic states", "method": {"name": "r²SCAN+rVV10, with Löwdin's projections of the states", "program": "our DFT code", "known_error": "In our tests on 61 crystals, our DFT code and VASP agreed within 0.05 eV on a centre and 1 point on a share nine times in ten, but another choice of orbitals often changes a share by 10 to 60% of itself, and typically moves a centre by 0.1 eV, or by 0.3 for an early metal's d and 0.7 for a metal's p."}, "notes": ["Our DFT code projects the states on free atoms' orbitals, made orthogonal by Löwdin's method, and our own script averages over energy, so counts and shares are approximate.", "A shell's centre is the mean energy of the middle 80% of its filled states, over all its element's atoms, and its marks are the means around their 10% and 90% points. Its count includes its share of the bonds, so a formally empty shell has one too.", "Energies are from the valence-band top, and states are counted down to −17 eV. A shell may have gaps between its marks, so its centre is a mean and needn't be a level. Weight in a distant band can pull a mark far out, and the centre too.", "The shares of the highest filled and the lowest empty state are means over any states that are degenerate with them. Those within 0.3 eV can differ, since a flatter band nearby can outweigh that state.", "The rest of the states lies in shells that aren't named, such as most elements' outer s, or in no orbital, as between the atoms. Most metals' empty p shells aren't projected on, so their neighbours' counts and shares take in part of that weight.", "These states are calculated without spin–orbit coupling, which would split Br 4p.", "The remaining notes are on the crystal's structure and ground state.", "The gap of a halide in r²SCAN+rVV10 is typically 25 to 35% too narrow, by our tests."], "caution": "The crystal's structure or ground state is in some doubt; see the notes after the results.", "structure": {"cell": {"a": 7.399, "b": 8.17, "c": 13.091, "beta": 123.69}, "sites": [["K", "2a", 0, 0, 0], ["K", "4e", 0.2136, 0.095, 0.7524], ["As", "2d", 0.5, 0, 0.5], ["Br", "4e", 0.1452, 0.1635, 0.4437], ["Br", "4e", 0.2837, 0.717, 0.4354], ["Br", "4e", 0.401, 0.0403, 0.2734]], "relaxed_in": "r²SCAN+rVV10", "starting_structure": "a calculated one from the Alexandria database"}, "values": {"filled_shells": {"K 3p": {"electrons_per_atom": 6.0, "centre_eV": -12.13, "lower_mark_eV": -12.2, "upper_mark_eV": -12.0}, "As 4s": {"electrons_per_atom": 2.0, "centre_eV": -9.16, "lower_mark_eV": -14.1, "upper_mark_eV": -0.3}, "As 4p": {"electrons_per_atom": 2.4, "centre_eV": null, "lower_mark_eV": null, "upper_mark_eV": -3.5}, "Br 4p": {"electrons_per_atom": 5.5, "centre_eV": -1.29, "lower_mark_eV": -3.1, "upper_mark_eV": -0.5}}, "shares_within_0.3_eV_of_the_valence_band_top_percent": {"Br 4p": 82, "As 4s": 16, "the rest": 2}, "shares_within_0.3_eV_of_the_conduction_band_bottom_percent": {"As 4p": 54, "Br 4p": 31, "the rest": 15}, "shares_of_the_highest_filled_state_percent": {"Br 4p": 83, "As 4s": 16, "the rest": 1}, "shares_of_the_lowest_empty_state_percent": {"As 4p": 53, "Br 4p": 26, "the rest": 21}}, "ground_state": {"method": "r²SCAN+rVV10", "program": "our DFT code", "energy_above_hull_meV_per_atom": 23, "magnetic_order": "none"}, "notes_on_the_results": {"notes": ["Part of As 4p lies far down, among the s bands, which pull its lower mark down to −11.6 eV, and can pull its centre too, which comes out at −4.11 eV, so neither is given as a value.", "The highest energy at which K 3p holds most of the states is −11.97 eV, and the next band begins 2.25 eV above that.", "The remaining notes are on the crystal's structure and ground state.", "Learned potentials relaxed some other structures of this formula and put them higher, and DFT didn't calculate them, so one may still be lower."]}, "run_times": {"this_property": ["Our DFT code, r²SCAN+rVV10 single point with density of states (20 atoms, 36 k-points, 280-point k-mesh for the density of states): 50 s on 16 vCPUs (Intel Xeon)."]}}